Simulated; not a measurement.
{"property": "capture of carriers at a defect's level", "host": "wurtzite GaN", "formula": "GaN", "space_group": "P6_3mc", "defect": "an interstitial Ni", "symbol": "Ni_i", "level": "(+1/0)", "series": ["Capture at the levels of Ni_i in wurtzite GaN", "Capture at the (+1/0) level of Ni_i in wurtzite GaN, alone and with a neighbouring defect", "Capture at the (+1/0) level of interstitials in wurtzite GaN", "Capture at the (+1/0) level of interstitial Ni, in several hosts"], "method": "Every value is calculated by DFT, and not measured, in our plane-wave PAW DFT code. Each is under its method's name: the screened hybrid HSE06; DD-r²SCAN, which is r²SCAN with a share of 1/ε∞ = 0.184 of unscreened exact exchange; the middle-range hybrid HISS; or plain r²SCAN, whose gap is too narrow. The cell has 156 sites, on r²SCAN's lattice, with one mean-value k-point and smooth cutoffs centred on 480 eV (HSE06 and HISS) and 510 eV (DD-r²SCAN and r²SCAN). Each charge's start came from a search of many sites, shapes and spins in r²SCAN and HSE06. HSE06 relaxed those starts. To find two states that a downhill path joins, one charge's structure is then given the other charge and relaxed. Each method relaxed both states at those spins, and followed each along the line through the minima, with closed shells kept unpolarised. Lower electronic states were searched for at both minima's structures, and not at the other points. The points take a looser SCF tolerance than the default, which moved a test's energy by under 0.2 meV. Where the carrier leaves its orbital on the defect, the difference of the two curves is extended as a straight line. Levels have Kumagai and Oba's correction (Phys. Rev. B 89, 195205), and count from that method's own band edges. The ions beyond the cell are added, as a second vibration that a point charge displaces, to the relaxation energies, Huang–Rhys factors, light, barriers and cross-sections. Cross-sections follow Alkauskas, Yan and Van de Walle (Phys. Rev. B 90, 075202), on each method's anharmonic curves. All take HSE06's electron–phonon coupling with the bands within 26 meV of the edge, uncorrected for the cell's charge, and a point charge's Sommerfeld factor at HSE06's harmonic mean mass. That analysis is by our own code. There is no spin–orbit coupling, dispersion term, vibrational entropy or narrowing of the gap by vibrations.", "lab_check": {"result": "This kind missed most of the marks that were set before it was compared with measurements. Only its levels passed. The figures are HSE06's, mostly for Si, Ge and GaN, and no gate oxide or silicon nitride was checked.", "levels": "Passed in HSE06 and DD-r²SCAN, and missed in the other two. 55 of 57 were found, and missed by 0.13 eV on average (10% of the gap), and by up to 0.67. DD-r²SCAN's missed by 0.13, HISS's by 0.18 and r²SCAN's by 0.28. Differences within a host missed by 0.14 eV, which is 90% of their mean size, though those over 0.2 eV had the right sign in 93% of pairs. The only three in oxides (Ga₂O₃ and ZnO) were all about 0.4 eV too shallow (34 to 71% of their depth). HSE06's gaps of GaN and AlN are 8% too narrow, and the other hybrids' 5 to 16% too wide. Oxides' gaps may be further off.", "relaxation_energies": "Missed. 20 were too large by 0.17 eV on average (53% of the measured mean), as an offset and not a factor, and the other hybrids' were larger still. In GaN about 0.07 eV of that comes from how the measured ones are defined. Changes within a host were good to 28%, and those over 0.1 eV had the right sign in 96% of pairs. Ten phonon energies were 37% too low, largely as they leave out the ions beyond the cell.", "light": "Missed. All 16 energies were too low, by 0.45 eV on average (17%; DD-r²SCAN's missed by 12% and HISS's by 11%) and by up to 1.3 in ZnO, though changes over 0.2 eV within a host all had the right sign. Ten widths in GaN were within 11% on average, but their order was unreliable.", "cross_sections": "Missed badly. 30 of 44 got a value. The 16 that release under three times their relaxation energy were off by a median factor of 10, and by up to 10⁵. The other 14 were off by a median factor of about 6,000, and by up to 10¹⁰ or more, nearly all too low, as were all 7 at attractive centres.", "barriers": "Missed. The cross-sections' own had a value for only 11, which missed by 0.02 eV on average, or as much as their size. Of the 16 classical barriers on the curves, 8 were under 0.1 eV, and the rest were 0.12 to 2.3 eV. So a high barrier or a small cross-section here doesn't show that the real capture is slow."}, "known_error": "A random sample, of 69 levels of 25 defects, was repeated in HSE06 in a cell about twice as large, at one k-point. In gaps over 2 eV the levels moved by 0.3% of the gap on average, the relaxation energies by 1.5% of their mean and the barriers by 5% of theirs. In narrower gaps those were 1.3%, 7% and 27%, the last mostly in a few cases. Cross-sections typically moved under twofold, but at worst by over 10⁵ (in Ge). By the later, fuller set of those repeats, about one in nine distances between the minima, and one in seven Huang–Rhys factors, moved by 10% or more. Searching 26 crossings in all coordinates changed their barriers by about 20% of their mean, and lowered 5 by over 0.1 eV. In a small cell, VASP's HSE06 repeated 172 sums of the two relaxation energies to 0.3% of their mean in the wider gaps, and to 0.5% in the narrower. In one more it ended in another electronic state, and was 55% higher. A barrier that rests on an extended curve is rough. Searching 47 defects again, with three times the random moves, found a state that was over 0.1 eV lower at 5 of their 154 stable charges (3%), all in oxides.", "definitions": "Q is the mass-weighted distance along the straight line from the higher charge's minimum (x = 0) to the lower's (x = 1). A charge's relaxation energy is its energy at the other's structure above its own minimum. Its phonon energy is from the cell's curvature along Q about that minimum, and its Huang–Rhys factor counts the phonons in its relaxation. A barrier on the curves is the least classical energy at which the two states meet, with the carrier at its band's edge. Tunnelling or a crossing off the line can make a real activation energy far lower, and a repulsive centre's field adds to it. Marcus's is (released − λ)²/4λ, for the mean relaxation energy λ, where the two are within twofold. A capture is inverted if it releases more than the final charge's relaxation energy. Light's energies are vertical ones, between the level and that band's edge. They're given where they lie in the gap and both charges keep the carrier on the defect, and don't show that it glows. A width is at half height, for a Gaussian. It takes one vibration along the line for all those in the cell, and so is narrower than they would give wherever soft and stiff ones both take part. A cross-section is for direct capture by many phonons alone, into one final structure, and is the coefficient over √(3kT/m), with the density-of-states mass. It leaves out capture through excited or hydrogen-like states, other vibrations, Auger capture and light, so a real one can be far larger. The carrier is taken to be in its band, though many oxides trap holes by themselves. A host's atom between the sites, with an empty site beside it, has sometimes just swung aside by about 1 Å, with its bonds whole. A small v is a vacancy.", "band_gap_eV": {"HSE06": 3.21, "DD-r²SCAN": 3.69, "HISS": 4.06, "r²SCAN": 2.36}, "level_above_valence_band_eV": {"HSE06": 2.38, "DD-r²SCAN": 2.65, "HISS": 2.9, "r²SCAN": 1.47}, "distance_between_the_minima_u½Å": {"HSE06": 4.18, "DD-r²SCAN": 4.17, "HISS": 4.49, "r²SCAN": 3.33}, "longest_move_of_an_atom_Å": {"HSE06": 0.42, "DD-r²SCAN": 0.41, "HISS": 0.46, "r²SCAN": 0.31}, "part_of_each_relaxation_energy_from_ions_beyond_the_cell_eV": 0.14, "states": [{"charge": 1, "net_spin_μB": 1, "structure_in_HSE06": "One Ni lies between the sites, with 3 N at 1.92 to 1.98 Å and 6 Ga at 2.31 to 2.46 Å.", "relaxation_energy_eV": {"HSE06": 0.89, "DD-r²SCAN": 0.9, "HISS": 0.98, "r²SCAN": 0.69}, "phonon_energy_meV": {"HSE06": 23, "DD-r²SCAN": 23, "HISS": 23, "r²SCAN": 24}, "Huang_Rhys_factor": {"HSE06": 34.0, "DD-r²SCAN": 34.0, "HISS": 38.0, "r²SCAN": 24.0}}, {"charge": 0, "net_spin_μB": 0, "structure_in_HSE06": "One Ni lies between the sites, with 3 N at 1.87 to 2.26 Å and 5 Ga at 2.07 to 2.49 Å. Of the host's other atoms, these have drawn apart: Ga–N from 1.95 to 2.54 Å.", "relaxation_energy_eV": {"HSE06": 0.75, "DD-r²SCAN": 0.8, "HISS": 0.87, "r²SCAN": 0.66}, "phonon_energy_meV": {"HSE06": 25, "DD-r²SCAN": 26, "HISS": 26, "r²SCAN": 28}, "Huang_Rhys_factor": {"HSE06": 26.0, "DD-r²SCAN": 27.0, "HISS": 30.0, "r²SCAN": 20.0}}], "electron_capture": {"reaction": "Ni_i(+1) + e⁻ → Ni_i(0)", "centre": "attractive", "energy_released_eV": {"HSE06": 0.83, "DD-r²SCAN": 1.04, "HISS": 1.16, "r²SCAN": 0.89}, "barrier_rests_on_an_extended_curve_in": "HSE06, DD-r²SCAN and HISS", "barrier_on_the_curves_eV": {"HSE06": 0.0, "DD-r²SCAN": 0.05, "HISS": 0.06, "r²SCAN": 0.07}, "Marcus's_barrier_eV": {"HSE06": 0.0, "DD-r²SCAN": 0.01, "HISS": 0.01, "r²SCAN": 0.02}, "emitted_light_eV": {"HSE06": 0.08, "DD-r²SCAN": 0.25, "HISS": 0.28, "r²SCAN": 0.23}, "absorbed_light_that_frees_the_carrier_eV": {"HSE06": 1.72, "DD-r²SCAN": 1.94, "HISS": 2.13, "r²SCAN": 1.58}, "doubts_on_the_cross_section": "An attractive centre often captures much faster through its hydrogen-like states.", "direct_multiphonon_cross_section_at_300_K_cm²": {"HSE06": 8.1e-15, "DD-r²SCAN": 2.6e-15, "HISS": 2.3e-15, "r²SCAN": 1.3e-15}, "its_range_among_the_hybrids_in_decades": 0.5, "in_HSE06": {"coupling_eV_per_u½Å": 0.0065, "coupling_taken_at": "Ni_i(0)", "Sommerfeld_factor_at_300_K": 7.4, "coefficient_at_300_K_cm³_per_s": 2.1e-07, "cross_section_cm²": {"150 K": 1.6e-14, "450 K": 5.2e-15}, "its_activation_energy_near_300_K_eV": -0.03}}, "hole_capture": {"reaction": "Ni_i(0) + h⁺ → Ni_i(+1)", "centre": "neutral", "energy_released_eV": {"HSE06": 2.38, "DD-r²SCAN": 2.65, "HISS": 2.9, "r²SCAN": 1.47}, "barrier_rests_on_an_extended_curve_in": "HSE06, DD-r²SCAN, HISS and r²SCAN", "Marcus's_barrier_eV": {"HSE06": 0.74, "DD-r²SCAN": 0.96, "HISS": 1.05, "r²SCAN": 0.24}, "emitted_light_eV": {"HSE06": 1.49, "DD-r²SCAN": 1.75, "HISS": 1.92, "r²SCAN": 0.78}, "its_width_at_0_K_eV": {"HSE06": 0.35, "DD-r²SCAN": 0.35, "HISS": 0.36, "r²SCAN": 0.34}, "absorbed_light_that_frees_the_carrier_eV": {"HSE06": 3.14, "DD-r²SCAN": 3.44, "HISS": 3.78, "r²SCAN": 2.13}, "doubts_on_the_cross_section": "With the coupling at Ni_i(0) instead, HSE06 gives 2.7e-24 cm².", "direct_multiphonon_cross_section_at_300_K_cm²": {"HSE06": 2.1e-22, "DD-r²SCAN": "under 1e-24", "HISS": "under 1e-24", "r²SCAN": 7.3e-17}, "in_HSE06": {"coupling_eV_per_u½Å": 0.06, "coupling_taken_at": "Ni_i(+1)", "Sommerfeld_factor_at_300_K": 1.0, "coefficient_at_300_K_cm³_per_s": 2.1e-15, "cross_section_cm²": {"150 K": 3.1e-23, "450 K": 1.9e-21}, "its_activation_energy_near_300_K_eV": 0.11}}, "agreement_between_methods": {"the_level_lies": {"in the gap's upper half": "HSE06, DD-r²SCAN, HISS and r²SCAN"}, "the_lower_barrier_on_the_curves_is": {"the electron's": "HSE06, DD-r²SCAN, HISS and r²SCAN"}, "the_electron's_capture_is": {"inverted": "HSE06, DD-r²SCAN, HISS and r²SCAN"}, "the_hole's_capture_is": {"inverted": "HSE06, DD-r²SCAN, HISS and r²SCAN"}, "range_of_λ_among_the_hybrids_as_percent_of_its_mean": 12}, "atoms_in_HSE06": {"orbital_that_takes_the_carrier": "By Löwdin's projections at x = 0.5 and one k-point, which can make like atoms differ, it has 73% on Ni1 (mostly d) and 9% on N1 (mostly p), and 1% on the half of the atoms that is furthest from the defect.", "bonds_and_near_distances_that_change_most_Å_from_+1_to_0": ["Ga2–N1 2.102 → 2.540", "Ga6–Ni1 2.456 → 2.805", "N2–Ni1 1.982 → 2.263", "Ga2–Ni1 2.316 → 2.070", "Ga2–N3 2.069 → 2.275", "N1–Ga1 2.101 → 1.955"], "columns": "atom | place at x = 0, in Å from the defect's middle | move to x = 1, in Å | moments at x = 0 and 1, in μB | Bader charges likewise", "nearest_atoms": ["Ni1 | 0.00 0.00 0.00 | 0.28 0.14 0.28 | 0.84 0.00 | 0.45 0.06", "N1 | 0.00 1.85 0.50 | -0.27 0.07 -0.08 | 0.06 0.00 | -1.63 -1.61", "N2 | -1.62 -1.02 0.51 | -0.04 0.01 -0.01 | 0.02 0.00 | -1.66 -1.67", "N3 | 1.62 -1.02 0.52 | 0.00 -0.15 -0.04 | 0.02 0.00 | -1.66 -1.62", "Ga1 | -1.72 0.91 1.25 | -0.01 -0.03 -0.06 | 0.00 0.00 | 1.63 1.66", "Ga2 | 1.72 0.91 1.26 | 0.17 0.01 0.07 | 0.00 0.00 | 1.63 1.43", "Ga3 | 0.00 -2.03 1.24 | -0.04 0.04 -0.04 | 0.00 0.00 | 1.66 1.65", "Ga4 | 0.00 1.86 -1.55 | -0.04 -0.06 0.04 | 0.00 0.00 | 1.65 1.67", "Ga5 | 1.63 -1.02 -1.52 | -0.04 0.02 0.03 | 0.00 0.00 | 1.66 1.67", "Ga6 | -1.63 -1.02 -1.52 | 0.03 0.04 0.06 | 0.00 0.00 | 1.66 1.68"]}, "curves_in_HSE06": {"columns": "x | Q in u½Å | the cell's energy in eV above its own minimum, of Ni_i(+1) | of Ni_i(0). Brackets mark a point that the curve leaves out, as one charge's electrons are changing their state there or before it, and a dash one that wasn't obtained.", "points": ["-1.08 | -4.52 | 2.645 | –", "-0.87 | -3.62 | 1.446 | –", "-0.66 | -2.74 | 0.696 | –", "-0.38 | -1.58 | 0.183 | (1.028)", "0.00 | 0.00 | 0.000 | 0.611", "0.25 | 1.05 | 0.065 | 0.422", "0.50 | 2.09 | 0.229 | 0.234", "0.75 | 3.14 | 0.453 | 0.071", "1.00 | 4.18 | 0.746 | 0.000", "1.37 | 5.72 | (1.422) | 0.210", "1.61 | 6.72 | (2.058) | 0.624", "1.88 | 7.87 | – | 1.418", "2.16 | 9.03 | – | 2.614"]}, "host_crystal": {"primitive_cell_Å": ["3.1839 0.0000 0.0000", "-1.5920 2.7574 0.0000", "0.0000 0.0000 5.1846"], "supercell_matrix": [[3, -1, 1], [-2, -3, 2], [1, -2, -2]], "nearest_image_Å": 12.6, "means_over_directions_in_r²SCAN": {"optical_permittivity": 5.43, "static_permittivity": 9.95, "mean_longitudinal_optical_phonon_meV": 91}, "masses_of_one_band_and_valley_in_HSE06": {"electron": {"density_of_states": 0.2, "harmonic_mean": 0.2}, "hole": {"density_of_states": 1.4, "harmonic_mean": 0.51}}}, "run_times": ["HSE06 relaxation and search for lower electronic states in our DFT code, 3 runs (157 atoms): 22 to 44 s each on one H100.", "HSE06 in our DFT code: both charges' relaxations, the points of both curves, and the searches for lower electronic states (157 atoms): 191 s on one H100.", "HSE06 relaxation of the perfect supercell, and band edges in the primitive cell, in our DFT code (156 atoms): 19 s on one H200.", "HSE06 electron–phonon couplings with the band edges in our DFT code (157 atoms): 153 s on one H100.", "DD-r²SCAN in our DFT code: both charges' relaxations, the points of both curves, and the searches for lower electronic states (157 atoms): 239 s on one H100.", "DD-r²SCAN relaxation of the perfect supercell, and band edges in the primitive cell, in our DFT code (156 atoms): 17 s on one H200.", "HISS in our DFT code: both charges' relaxations, the points of both curves, and the searches for lower electronic states (157 atoms): 276 s on one H100.", "HISS relaxation of the perfect supercell, and band edges in the primitive cell, in our DFT code (156 atoms): 28 s on one H200.", "r²SCAN in our DFT code: both charges' relaxations, the points of both curves, and the searches for lower electronic states (157 atoms): 1,378 s on 32 vCPUs (AMD EPYC 9755).", "r²SCAN relaxation of the perfect supercell, and band edges in the primitive cell, in our DFT code (156 atoms): 12 s on one H200."]}